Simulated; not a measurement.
{"formula": "MgRhCuGa", "space_group": "Pmmm", "property": "orbital make-up of the electronic states", "method": {"name": "r²SCAN, with Löwdin's projections of the states", "program": "our DFT code", "known_error": "In our tests on 61 crystals, our DFT code and VASP agreed within 0.05 eV on a centre and 1 point on a share nine times in ten, but another choice of orbitals often changes a share by 10 to 60% of itself, and typically moves a centre by 0.1 eV, or by 0.3 for an early metal's d and 0.7 for a metal's p."}, "notes": ["Our DFT code projects the states on free atoms' orbitals, made orthogonal by Löwdin's method, and our own script averages over energy, so counts and shares are approximate.", "A shell's centre is the mean energy of the middle 80% of its filled states, over all its element's atoms, and its marks are the means around their 10% and 90% points. Its count includes its share of the bonds, so a formally empty shell has one too.", "Energies are from the Fermi level, and states are counted down to −12 eV, or −17 for Ga 4s and Ga 4p. A shell may have gaps between its marks, so its centre is a mean and needn't be a level. Weight in a distant band can pull a mark far out, and the centre too.", "Densities of states are of both spins, and are converged to about 5%, except beside narrow peaks and in dips. Those at the Fermi level are averaged over about 0.1 eV, so beside a steep edge they take in its tail.", "The rest of the states lies in shells that aren't named, such as most elements' outer s, or in no orbital, as between the atoms. Most metals' empty p shells aren't projected on, so their neighbours' counts and shares take in part of that weight."], "values": {"filled_shells": {"Rh 4d": {"electrons_per_atom": 8.7, "centre_eV": -2.74, "lower_mark_eV": -4.6, "upper_mark_eV": -1.3}, "Cu 3d": {"electrons_per_atom": 9.8, "centre_eV": -3.53, "lower_mark_eV": -4.4, "upper_mark_eV": -2.6}, "Ga 4s": {"electrons_per_atom": 1.2, "centre_eV": -7.5, "lower_mark_eV": -9.5, "upper_mark_eV": -3.5}, "Ga 4p": {"electrons_per_atom": 2.7, "centre_eV": -3.86, "lower_mark_eV": -7.1, "upper_mark_eV": -0.7}}, "states_at_the_fermi_level_per_eV_per_atom": 0.45, "mean_states_per_eV_per_atom_in_ranges_from_the_fermi_level": {"−1.5 to 0 eV": 0.33, "−0.3 to 0 eV": 0.41, "0 to 0.3 eV": 0.44, "0 to 1.5 eV": 0.31}, "shares_at_the_fermi_level_percent": {"Rh 4d": 45, "Ga 4p": 23, "Cu 3d": 5, "Ga 4s": 3, "the rest": 22}, "states_at_the_fermi_level_per_eV_per_atom_of_its_element": {"Rh 4d": 0.82, "Cu 3d": 0.097, "Ga 4s": 0.063, "Ga 4p": 0.43}}, "structure": {"cell": {"a": 3.06, "b": 4.234, "c": 4.291}, "sites": [["Mg", "1a", 0, 0, 0], ["Rh", "1d", 0.5, 0, 0.5], ["Cu", "1f", 0.5, 0.5, 0], ["Ga", "1g", 0, 0.5, 0.5]], "relaxed_in": "r²SCAN", "starting_structure": "a calculated one from the Alexandria database"}, "ground_state": {"method": "r²SCAN", "program": "our DFT code", "energy_above_hull_meV_per_atom": 106, "magnetic_order": "none"}, "notes_on_the_results": {"notes": ["Within 1.5 eV of the Fermi level the density of states, per eV and atom and averaged over about 0.1 eV, is highest (0.47) at +0.05 eV. It stays above half of that from −1.13 to +1.33 eV. Within 1.5 eV of the Fermi level it is lowest (0.22) at the upper end of that range."]}, "run_times": {"this_property": ["Our DFT code, r²SCAN single point with density of states (4 atoms, 864 k-points, 5,040-point k-mesh for the density of states): 57 s on 4 vCPUs (Intel Xeon)."]}}